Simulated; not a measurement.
{"formula": "NiRuSb6", "space_group": "C2/m", "property": "Mössbauer parameters", "of": {"nucleus": "121Sb"}, "method": {"name": "r²SCAN", "program": "dft", "known_error": "In our tests its isomer shifts missed 16 measured ones by 0.5 mm/s on average, and its quadrupole couplings missed 83 measured ones of various elements, three of them Sb's, by 10% in the median."}, "notes": ["The parameters are for atoms at rest. Velocities are for the γ ray of 37.13 keV. The coupling is eQVzz, for the ground level's tabulated quadrupole moment Q of −543 mb (Stone, IAEA, INDC(NDS)-0833, 2021). A site's number counts its element's sites in the structure's order.", "The isomer shift is against InSb, from the density at the nucleus by a straight line that is fitted to the measured shifts of 16 sites. In our tests that line put InSb itself at +0.47 mm/s, and not at zero. How well it ranks similar crystals hasn't been tested.", "Spin–orbit coupling is left out, which can move the gradients at and beside Sb. In our tests it moved some heavy elements' by next to nothing, and Bi's in Bi₂Se₃ by over half."], "caution": "The crystal's structure or ground state is in some doubt; see the notes after the results.", "structure": {"cell": {"a": 12.962, "b": 9.25, "c": 9.218, "beta": 134.66}, "sites": [["Ni", "4e", 0.25, 0.25, 0], ["Ru", "4f", 0.25, 0.25, 0.5], ["Sb", "4i", 0.1551, 0, 0.3208], ["Sb", "4i", 0.1571, 0, 0.9971], ["Sb", "8j", 0.0026, 0.338, 0.6589], ["Sb", "8j", 0.1626, 0.3439, 0.1612]], "relaxed_in": "r²SCAN", "starting_structure": "a calculated one from the Materials Project"}, "values": {"sites": {"Sb1": {"isomer_shift_mm_per_s": -0.37, "quadrupole_coupling_mm_per_s": 12.66, "Vzz_1e21_V_per_m2": -28.9, "asymmetry": 0.68, "Vzz_axis": "along b"}, "Sb2": {"isomer_shift_mm_per_s": -1.11, "quadrupole_coupling_mm_per_s": -1.95, "Vzz_1e21_V_per_m2": 4.45, "asymmetry": 0.13, "Vzz_axis": "at 64° to its shortest bond (to Ni)"}, "Sb3": {"isomer_shift_mm_per_s": -0.69, "quadrupole_coupling_mm_per_s": 8.27, "Vzz_1e21_V_per_m2": -18.9, "asymmetry": 0.41, "Vzz_axis": "towards a neighbouring Ru"}, "Sb4": {"isomer_shift_mm_per_s": -0.69, "quadrupole_coupling_mm_per_s": 8.39, "Vzz_1e21_V_per_m2": -19.1, "asymmetry": 0.38, "Vzz_axis": "towards a neighbouring Ru"}}, "mean_isomer_shift_mm_per_s": -0.7}, "ground_state": {"method": "r²SCAN", "program": "dft", "energy_above_hull_meV_per_atom": 0, "magnetic_order": "none"}, "notes_on_the_results": {"notes": ["By Löwdin's projections, Sb1's valence shell holds 1.65 s and 3.22 p electrons, of which the p orbital along the axis of Vzz holds 1.22 electrons, and the two across it 1.00 each on average; Sb3's valence shell holds 1.70 s and 3.27 p electrons, of which the p orbital along the axis of Vzz holds 1.18 electrons, and the two across it 1.04 each on average; Sb4's valence shell holds 1.70 s and 3.27 p electrons, of which the p orbital along the axis of Vzz holds 1.19 electrons, and the two across it 1.04 each on average. These counts move charge from anions to cations, so they compare only between sites with like neighbours, and to about 0.03 electron. In our tests such counts followed large changes of a gradient, but not always those of about 10%. In a few test crystals an s electron was worth about −19 mm/s of shift, and a p electron +1.", "The remaining notes are on the crystal's structure and ground state.", "The ground state's bands, in r²SCAN, touch or overlap only slightly, and that functional can close a real gap."]}, "run_times": {"this_property": ["r²SCAN single point with electric field gradients, 2 runs (16 atoms): 23 s (252 k-points) and 35 s (500 k-points) on 16 vCPUs (AMD EPYC).", "r²SCAN single point (16 atoms, 252 k-points): 40 s on 16 vCPUs (AMD EPYC).", "Together these used 26 vCPU-minutes."]}}